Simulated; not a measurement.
{"formula": "Ce2PdGa12", "space_group": "P4/nbm", "property": "a calculation that gave no result", "of": {"calculation": "small strains"}, "method": {"name": "small strains, for the crystal as relaxed in r²SCAN", "program": "The DFT code for the ground state"}, "notes": ["The remaining notes are on the crystal's structure and ground state.", "r²SCAN leaves the 4f electron of trivalent Ce at the Fermi level, which can make an insulator a metal. A partly filled 4f shell has several states in r²SCAN, and a calculation can end in one that is up to 0.1 eV per atom above the lowest.", "r²SCAN can give a metal moments that are too large, or that the real one lacks, and can choose the wrong order."], "structure": {"origin_choice": 2, "cell": {"a": 6.112, "c": 15.432}, "sites": [["Ce", "4h", 0.75, 0.25, 0.2448], ["Pd", "2c", 0.75, 0.25, 0], ["Ga", "4g", 0.25, 0.25, 0.1842], ["Ga", "4g", 0.25, 0.25, 0.3428], ["Ga", "8m", 0.0002, 0.9998, 0.0881], ["Ga", "8m", 0.0707, 0.9293, 0.5712]], "relaxed_in": "r²SCAN", "starting_structure": "a measured one from the Crystallography Open Database"}, "ground_state": {"method": "r²SCAN", "program": "dft", "energy_above_hull_meV_per_atom": 3, "magnetic_order": "antiferromagnetic"}, "notes_on_the_results": {"notes": ["A strained cell's electrons did not reach self-consistency."]}, "run_times": {"this_calculation": ["r²SCAN relaxation in a fixed cell for the elastic constants, with its SCF unconverged, 4 runs (60 atoms, 6×6×6 k-mesh, spin-polarised): 20 min to 2.1 h each on 32 vCPUs, summing to 5.4 h."]}}